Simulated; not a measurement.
{"defect": "a vacancy of O", "passivant": "N", "place": "1.8 Å into the amorphous Al₂O₃ from interface 1, the upper As-terminated (001) face of GaAs under Al₂O₃", "stack": "Al₂O₃ on As-terminated GaAs(001)", "series": ["the passivants of one O vacancy (at O189, a vacancy of O) in a stack of Al₂O₃ on As-terminated GaAs(001), by the passivant"], "model": "The clean cell has 242 atoms and is 11.3 × 11.3 Å in the plane. It repeats 19 Å of GaAs and 12 Å of amorphous Al₂O₃, with no vacuum. The cell is a periodic stack of 19 Å of GaAs(001), at its own r²SCAN lattice in the plane, and 12 Å of amorphous Al₂O₃, of about 3.1 g/cm³. The channel's two faces have 12 As–Al and 4 As–H bonds, and 4 As–As between their own atoms. The film has just enough oxygen to close every shell. The learned potentials NEP89 and PET-MAD melted the film and cooled it over about 110 ps, with restraints that kept the faces' chosen bonds, the layers and a small dipole, and kept it from crystallising. It was chosen from several such quenches for a clean gap and a weak field in the channel, in r²SCAN. r²SCAN made and undid 24 defects in it, to let it settle, and relaxed its atoms and its period. A real interface has many local structures, and this is only one model. Its faces' As was allowed to bond to the film's metal but not to O, which sets a large dipole. Eight As atoms there are threefold. In HSE06 the film's bands, and probably its defects' levels with them, lie 1.0 eV lower against the channel than on a cation-terminated (001) face, and the barrier for electrons is 0.4 eV in place of 1.4. Measured barriers are nearer the latter.", "method": "Plane-wave PAW DFT in our DFT code, with waves that fade out about a cutoff of 510 eV and end at 561, the one k-point (¼, ¼, ¼) and 0.01 eV of Gaussian smearing. The meta-GGA r²SCAN and the screened hybrid HSE06 each relaxed all the atoms, at a fixed lattice. The learned potential PET-MAD, which knows no charge, relaxed 56 starts of the bare defect and 52 with the passivant, and proposed their forms. Rough neutral single points, and then the relaxed states' orbitals, suggested which charges could be stable with the Fermi level between about -1.6 and 1.5 eV on HSE06's scale below. No charge past ±4 was tried, nor past ±2 in a cell that differs from the clean one only by an O atom or an added H. r²SCAN relaxed the likeliest forms, and any that were built by rule, with the charge +2, 0, −1 or −2 when bare and 0 or −1 with the passivant. In each charge that the bare defect or the passivated one held, it also relaxed any new form among the lowest two that another learned potential found from those forms and 32 or more distortions. For the bare and the passivated defect that search had two rounds, whose starts and forms are counted together, repeats included. The second had more and other distortions, and handed up to twice as many forms to r²SCAN. HSE06 relaxed the lowest of them, and further starts. Each charge's lowest state was then solved again with a free spin and a search for lower electronic states. A charge counts only if it stays at the defect, and its periodic images are removed by this study's own solution of Komsa and Pasquarello's model for layered dielectrics. The single points are only of the charges that HSE06 holds. So small a cell can't show a shallow level. A layer's band edges are calculated apart, in the same functional on a k-mesh, and lined up by the potential at its inner atoms. They are the bulk material's, and lack a thin layer's confinement, though a monolayer's are those of the lone sheet. A crystal's have r²SCAN's shift from spin–orbit coupling, which nothing else has, and a glass's lie in the tails of its bands. No energy has vibrations or temperature.", "known_errors": "Against 10 measured activation energies of H₂'s reaction with dangling bonds and of the H's loss, with zero-point terms, HSE06 was 0.35 eV off on average (16% of their size). That missed our marks, but beat predicting no change between like cases. The others' mean misses were: HISS 0.36 eV (17%), r²SCAN 0.39 eV (18%). At the Si and Ge of a channel, its barriers counted from H₂ in the gas were on average 0.33 eV too low (21%), and its energies to free an H atom 0.48 eV too high (18%). Some of the measured barriers count from H₂ dissolved in the oxide, which could move that first error by 0.1 eV (6%) either way. Those are all in Si, SiGe, SiC or SiO₂, and no other material's, passivant's or step's energy was checked. r²SCAN's anharmonic X–H stretches were on average 2.6% from 12 measured ones, some of them on free surfaces. That failed our check, as it did no better between like cases than predicting no change. Against 10 measured levels of dangling bonds at Si and SiC under SiO₂, HSE06 was 0.58 eV off on average (28% of the gap). That failed our check, as it did no better between like cases than predicting no change. On Si its +1/0 levels were on average 0.31 eV too low (28%), and its 0/−1 levels 0.13 eV too high (12%). On SiC those of a C adatom over a second-layer C, which may not be the measured centre, were 2.01 eV too high (62%). Against 46 measured levels of main-group defects in bulk crystals, placed in the middle of such stacks' channels, HSE06 gave a value for 43, and was 0.13 eV off on average (7% of the gap). That missed our marks, but beat predicting no change between like cases. Against 24 measured levels of transition metals placed likewise, HSE06 was 0.18 eV off on average (13% of the gap). That passed our check. Against 9 measured levels in insulators, which are less surely assigned, HSE06 gave a value for 7, and was 0.54 eV off on average (8% of the insulator's calculated gap), mostly too low. That missed our marks, but beat predicting no change between like cases. Against 36 measured valence offsets at insulators, HSE06 was 0.73 eV off on average (36% of their size), mostly too low. That missed our marks, but beat predicting no change between like cases. HSE06's isotropic hyperfine couplings were a median of 22% from 9 measured ones. That missed our marks, but beat predicting no change between like cases. This stack's HSE06 barrier for holes from GaAs into amorphous Al₂O₃, as a mean over its interfaces, is 1.01 eV (36%) over the median of 3 laboratories' measurements, which span 0.7 eV. This stack's HSE06 barrier for electrons from the valence edge of GaAs into amorphous Al₂O₃, as a mean over its interfaces, is 1.87 eV (54%) under the median of 2 laboratories' measurements. A 4×4 k-mesh moved r²SCAN's formation energies of seven defects by up to 0.03 eV (about 1%) in a stack on Si that is 12 Å wide, and a Si vacancy's by 0.18 eV (about 5%) in one of 11 Å. The search for forms had one round unless the method says two, and it can miss a lower one, above all in a glass. After one round, a harder search put some charge over 0.1 eV lower in r²SCAN in 18 of 70 random defects, by 0.55 eV on average (19% of those formation energies) and up to 1.3. After two, a third round did so in 8 of 50 others, by 0.47 eV on average (23% of those formation energies) and up to 1.0. A state with fewer than two unpaired electrons had our DFT code's light search for lower electronic states, and its standard one lowered none of 180 such states. In 139 defects, VASP's r²SCAN levels on the same structures differed by 0.02 eV on average (0.8% of the first layer's HSE06 gap). In 73 cases drawn at random, a wider search from another seed found a passivated form over 0.1 eV lower in r²SCAN for 21, by up to 3.44 eV (74% of its binding energy). In 69 cases, VASP's r²SCAN binding energy on the same structures differed by 0.03 eV on average (0.5%).", "notes": ["Bare: No vacancy was annealed. An ionic glass can close up around an ionised one, so charge +2 may reach lower forms, which would raise its levels. In two bulk cells of amorphous IGZO, anneals gained 0.5 to 0.9 eV, though much of that may have been the glass's own ageing.", "Bare: The defect may have further levels in its own layer's wider gap, since a charge whose orbital lies in the bands of GaAs can't be kept on it here.", "Bare: A level within about 1 eV of an edge of amorphous Al₂O₃ may be that of a carrier which the glass traps by itself, beside the defect.", "Bare: At a level outside the gap of GaAs, one of the two charges would in time give its carrier to those bands. It stays at the defect here, since this thin cell's gap is wider or its own atoms hold it.", "With the passivant: None of the other charges that were tried gave HSE06 a deep level in that range. This cell can't show a shallow level.", "With the passivant: The defect may have further levels in its own layer's wider gap, since a charge whose orbital lies in the bands of GaAs can't be kept on it here."], "conventions": "Edges, levels and orbitals count from each functional's own valence edge of GaAs, where that layer comes nearest to the bare defect. A built-in field makes that edge vary with depth, which moves any energy that changes the charge. A binding energy is what it takes to remove the passivant, and a reaction energy is negative where passivation gives energy off. An energy at an edge or at mid-gap has the Fermi level there in GaAs, and each defect in its lowest held charge. Atoms keep their numbers in the clean stack, added ones follow those, and z runs across the layers. Each near atom is at its periodic image nearest the defect, so a bond may cross the cell's edge. An IAO charge is an atom's charge in our DFT code's intrinsic atomic orbitals.", "band_edges_eV": {"HSE06": {"GaAs": {"valence": 0.0, "conduction": 1.25}, "amorphous Al₂O₃": {"valence": -3.96, "conduction": 1.48}}, "HISS": {"GaAs": {"valence": 0.0, "conduction": 1.62}, "amorphous Al₂O₃": {"valence": -4.55, "conduction": 1.95}}, "TASK": {"GaAs": {"valence": 0.0, "conduction": 1.56}, "amorphous Al₂O₃": {"valence": -3.68, "conduction": 2.44}}, "r²SCAN": {"GaAs": {"valence": 0.0, "conduction": 0.85}, "amorphous Al₂O₃": {"valence": -3.32, "conduction": 1.05}}, "G₀W₀ from HSE06, in the bulk crystal, on HSE06's scale, with no like correction to the defect's levels": {"known_error": "G₀W₀'s edges aren't shown to be better than the hybrids'. It has no vertex terms or vibrations, its gap of Si is 1.41 eV, or 26% over the 1.12 measured at room temperature, and a start from r²SCAN made seven crystals' gaps 6 to 15% narrower.", "GaAs": {"valence": -0.58, "conduction": 0.91}}}, "binding_energy_eV": {"against a free N atom": {"with both in charge −1": {"HSE06": 9.38, "HISS": 9.58, "r²SCAN": 9.51}, "at the valence edge": {"HSE06": 7.88, "HISS": 7.9, "r²SCAN": 8.27}, "at mid-gap": {"HSE06": 8.5, "HISS": 8.71, "r²SCAN": 8.7}, "at the conduction edge": {"HSE06": 9.12, "HISS": 9.52, "r²SCAN": 9.13}}}, "reaction_energy_at_mid-gap_eV": {"exchanging atoms with N₂ molecules": {"HSE06": -3.6, "HISS": -4.02, "r²SCAN": -3.91}, "from NH₃, giving off 3/2 H₂": {"HSE06": -2.48, "HISS": -2.79, "r²SCAN": -2.92}}, "effect on the gap of GaAs": {"bare, it is neutral across the gap; with the passivant, it has the charge −1 across the gap, as a fixed charge or an ionised acceptor": ["HSE06", "HISS", "r²SCAN"]}, "lowest_held_charges_as_the_Fermi_level_rises_through_that_gap": {"bare": {"HSE06": ["0"], "HISS": ["0"], "TASK": ["0", "−1", "−2"], "r²SCAN": ["0"]}, "passivated": {"HSE06": ["−1"], "HISS": ["−1"], "r²SCAN": ["−1"]}}, "charge_transition_levels_eV": {"bare": {"0/−1, which are never the lowest together in HSE06": {"HSE06": 1.51, "HISS": 1.68, "TASK": 1.43, "r²SCAN": 1.24}, "0/−2": {"HSE06": 1.47, "HISS": 1.67, "TASK": 1.44}, "−1/−2, which are never the lowest together in HSE06": {"HSE06": 1.42, "HISS": 1.67, "TASK": 1.44}}, "passivated": "No deep level was found."}, "agreement_of_the_functionals": {"spread_of_the_binding_energy_at_mid-gap": "0.21 eV, or 2% of HSE06's binding energy", "all_give_the_reaction_with_the_elements_one_sign": true, "all_give_one_effect_on_the_gap": true}, "bare_at_mid-gap_in_HSE06": [{"charge": "0", "net_spin_moment_mu_B": 0, "atoms": [{"atom": "Al119", "bonds_angstrom": {"O241": 1.815, "O164": 1.834, "O238": 1.867, "Al242": 2.576}, "bond_angles_degrees": [91.9, 93.9, 97.3, 113.5, 117.2, 135.5], "iao_charge": 0.89, "iao_charge_in_the_clean_stack": 1.36}, {"atom": "Al242", "bonds_angstrom": {"O155": 1.818, "O188": 1.872, "As100": 2.458, "Al119": 2.576}, "bond_angles_degrees": [89.3, 95.5, 110.7, 112.0, 112.5, 129.1], "iao_charge": 0.7, "iao_charge_in_the_clean_stack": 1.1}, {"atom": "Al192", "bonds_angstrom": {"O218": 1.765, "O164": 1.795, "O126": 1.869, "As103": 2.45}, "bond_angles_degrees": [96.2, 103.6, 112.2, 114.2, 114.3, 114.4], "iao_charge": 1.13, "iao_charge_in_the_clean_stack": 1.11}, {"atom": "O126", "bonds_angstrom": {"Al234": 1.755, "Al192": 1.869, "Al213": 1.998}, "bond_angles_degrees": [88.4, 129.9, 139.6], "iao_charge": -0.89, "iao_charge_in_the_clean_stack": -0.9}, {"atom": "Al152", "bonds_angstrom": {"O212": 1.738, "O168": 1.761, "O137": 1.774, "O167": 1.804}, "bond_angles_degrees": [88.9, 98.1, 101.8, 110.9, 111.0, 142.3], "iao_charge": 1.35, "iao_charge_in_the_clean_stack": 1.32}], "distances_across_the_defect_angstrom": {"Al119–Al242": 2.58, "Al119–Al192": 3.13, "Al242–Al192": 4.58}, "new_bonds_angstrom": {"Al119–Al242": 2.58, "O126–Al192": 1.87}, "broken_bonds_angstrom": {"O126–Al152": 2.78}, "largest_move_of_a_host_atom_angstrom": {"within 5 Å": 1.07, "beyond": 0.28}, "included_correction_for_periodic_images_eV": 0.0}], "passivated_in_HSE06": [{"charge": "−1", "net_spin_moment_mu_B": 0, "atoms": [{"atom": "N243", "bonds_angstrom": {"Al119": 1.792, "Al242": 1.796, "Al192": 1.85}, "bond_angles_degrees": [89.9, 108.3, 145.6], "iao_charge": -1.16}, {"atom": "O132", "bonds_angstrom": {"Al141": 1.699, "Al231": 1.77}, "bond_angles_degrees": [133.0], "iao_charge": -0.94, "iao_charge_in_the_clean_stack": -0.92}, {"atom": "Al174", "bonds_angstrom": {"O175": 1.761, "O205": 1.781, "O147": 1.79, "O203": 1.861}, "bond_angles_degrees": [92.9, 100.5, 103.4, 107.3, 123.3, 127.3], "iao_charge": 1.36, "iao_charge_in_the_clean_stack": 1.34}], "new_bonds_angstrom": {"Al119–N243": 1.79, "Al192–N243": 1.85, "Al242–N243": 1.8}, "broken_bonds_angstrom": {"O132–Al174": 2.55}, "largest_move_of_a_host_atom_angstrom": {"within 5 Å": 0.17, "beyond": 0.23}, "included_correction_for_periodic_images_eV": 0.07, "near_atoms_angstrom": {"N243": [0.0, 0.0, 0.0], "Al119": [-1.19, -1.23, 0.51], "Al242": [-0.9, 1.43, -0.61], "Al192": [1.2, -1.34, -0.42], "O164": [-0.04, -2.59, 0.26], "O188": [0.14, 2.89, -0.11], "O241": [-1.42, -1.15, 2.27], "Al226": [-0.19, -0.02, 2.92], "O218": [2.65, -1.11, 0.57], "O155": [-2.63, 1.54, -0.02], "Al165": [2.69, 0.41, 1.6], "O238": [-2.94, -1.32, 0.07], "O129": [1.56, -0.31, 2.92], "Al144": [2.05, 2.64, 0.12], "O228": [-1.09, 1.4, 2.86], "O186": [3.22, 1.33, -0.08], "O170": [2.02, 2.1, 1.93], "O205": [-0.18, -0.58, 4.65], "O203": [-3.09, -0.27, 4.49], "Al174": [-1.58, 0.11, 5.51], "O175": [-1.0, 1.75, 5.8], "Al141": [-4.39, 0.76, 5.21], "O147": [-1.97, -1.13, 6.73], "Al231": [-2.37, 3.09, 6.0], "O132": [-3.43, 1.69, 6.26]}}], "charges_tried_and_not_held_with_the_passivant": {"HSE06": {"0": "the charge or a change of bonds went elsewhere in the stack"}, "r²SCAN": {"0": "the charge or a change of bonds went elsewhere in the stack"}}, "run_times": ["r²SCAN relaxation in our DFT code, 18 runs (241 to 242 atoms): 144 to 901 s each on 16 vCPUs (AMD EPYC, Intel Xeon, Intel Xeon 6975P-C).", "search of the defect's forms with the learned potential PET-MAD, 4 runs (241 to 242 atoms): 326 to 431 s each on 16 vCPUs (AMD EPYC).", "r²SCAN single point with a search for lower states in our DFT code, 3 runs (241 to 242 atoms): 100 to 263 s each on 32 vCPUs (AMD EPYC, AMD EPYC 9755).", "r²SCAN rough single points on the proposed forms in our DFT code, 8 runs (241 to 242 atoms): 124 to 284 s each on 16 vCPUs (AMD EPYC, AMD EPYC 9755, Intel Xeon).", "relaxations with a learned potential, and not DFT, 5 runs (241 to 242 atoms): 3 to 15 s each on one shared H100.", "HSE06 relaxation in our DFT code (242 atoms): 32 s on one H200.", "HSE06 single point with a search for lower states in our DFT code (242 atoms): 48 s on one H200.", "HSE06 relaxation in our DFT code, 4 runs (241 atoms): 286 to 3,402 s each on 32 vCPUs (AMD EPYC, Intel Xeon).", "HSE06 single point with a search for lower states in our DFT code, 3 runs (241 atoms): 889 to 1,008 s each on 32 vCPUs (AMD EPYC, Intel Xeon).", "HISS single point with a search for lower states in our DFT code, 3 runs (241 atoms): 944 to 1,580 s each on 32 vCPUs (AMD EPYC, Intel Xeon).", "HISS single point with a search for lower states in our DFT code (242 atoms): 74 s on one H200.", "TASK single point with a search for lower states in our DFT code, 4 runs (241 to 242 atoms): 99 to 400 s each on 32 vCPUs (AMD EPYC, Intel Xeon).", "r²SCAN relaxation in our DFT code, 7 runs (242 atoms): 13 to 30 s each on one H100.", "r²SCAN single point with a search for lower states in our DFT code (242 atoms): 14 s on one H100.", "HSE06 relaxation in our DFT code, 2 runs (242 atoms): 20 to 57 s each on one H100.", "HSE06 single point with a search for lower states in our DFT code (242 atoms): 48 s on one H100.", "HISS single point with a search for lower states in our DFT code (242 atoms): 63 s on one H100."]}